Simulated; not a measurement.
{"material": "YCu₂ on GaSb(001)", "family": "metallic compounds on III–V and II–VI semiconductors", "design": {"semiconductor": "GaSb", "face": "(001)", "contact": "YCu2"}, "name": "YCu₂ on GaSb(001)", "semiconductor": "GaSb", "semiconductor_face": "(001)", "contact": "YCu2", "contact_structure": "relaxed from COD 2310298", "contact_space_group": "Imma", "spin": "none, so any magnetic order is left out", "terminating_element": null, "segregated_element": null, "method": "Periodic cells of alternating semiconductor and contact, each with two interfaces and its own orientation of the contact, which takes the strain. The learned potential PET-MAD chose each cell's endings and arrangement. Our DFT code then relaxed all but the semiconductor's middle in r²SCAN (PAW, 480 eV). A barrier joins r²SCAN's Fermi level to the bulk's HSE06 band edges through the electrostatic potential in that middle, with spin–orbit coupling in the valence edge. It and the interface energy are means of the cell's two interfaces. The interface energy is against the bulk semiconductor and the strained contact, whose strain energy is the learned potential's, at the chemical potentials given, which are in the middle of any range that is left free, and against the pure element for any added atoms. That with no reservoir has each cell at the potentials that favour it least, of those that the two crystals allow. A relaxation has settled once its forces are under 0.12 eV/Å and the next step promises under 0.03 eV, or once they are under 0.35 eV/Å and two steps have gained under 0.03 eV.", "check_against_measurements": {"summary": "This method failed its comparison with measurements on such contacts. Against 47 published barriers of cleanly laid contacts on III–V crystals, nearly all pure metals and two on an antimony-covered face, it was 0.30 eV off (root mean square), and 0.19 eV too low on average. The difference between two contacts on one crystal was 0.22 eV off, which is worse than the 0.17 eV of predicting none, though the difference between two semiconductors under one metal did beat that. These compounds, the ordered alloys and interface energies are unchecked. So these values are this method's, and aren't known to be a real contact's.", "properties": {}}, "notes": ["every interface is clean and at 0 K; the search lets the outer 3 to 4 Å of each crystal mix, which for a reactive metal can take up most or all of the contact, as that may be only 11 Å thick", "the search is short and can miss the lowest arrangement, and the barriers have no image lowering or band bending", "the k-mesh is shifted to leave out the zone's centre, so states at a band's very edge aren't sampled; a negative barrier means that the Fermi level lies in the band, and its size is rough", "VASP supplied the band edges' small steps from the k-mesh to the true extrema, and the spin–orbit shift"], "caution": "Some of these results are doubtful; see the notes after them.", "electron_barrier_eV": 0.08, "hole_barrier_eV": 0.46, "hse06_band_gap_eV": 0.54, "interface_energy_J_per_m2": -0.68, "interface_energy_with_no_reservoir_J_per_m2": -0.36, "values_are": "means over the cells", "cells_without_a_result": 0, "barrier_standard_error_eV": 0.16, "barrier_standard_error_is": "from the difference between a cell's two interfaces", "chemical_potentials_against_the_elements_eV": {"Ga": -0.23, "Sb": -0.23, "Y": -0.39, "Cu": -0.19}, "cells": [{"contact_face": "(101)", "contact_strains_percent": [3.2, -5.2], "area_angstrom2": 112.8, "formula": "Cu48Ga49Sb54Y33", "electron_barrier_eV": -0.06, "hole_barrier_eV": 0.6, "interface_energy_J_per_m2": -0.75, "rough_electron_barriers_at_the_semiconductors_upper_and_lower_faces_from_the_field_in_its_middle_eV": [0.07, -0.2], "k_mesh": [4, 2, 1], "largest_force_eV_per_angstrom": 0.099, "relaxation_settled": true, "thickest_mixed_layer_angstrom": 5.7, "contact_atoms": 81, "contact_atoms_over_3.6_angstrom_from_the_semiconductors": 35, "structure_from_the_learned_potential": {"lattice_angstrom": [[8.672, 0.0, 0.0], [0.0, 13.008, 0.0], [-2.234, -2.658, 38.894]], "species": ["Cu", "Cu", "Cu", "Cu", "Cu", "Cu", "Cu", "Cu", "Cu", "Cu", "Cu", "Cu", "Ga", "Cu", "Cu", "Cu", "Sb", "Ga", "Sb", "Cu", "Y", "Y", "Y", "Y", "Sb", "Y", "Sb", "Y", "Sb", "Sb", "Ga", "Ga", "Y", "Ga", "Ga", "Sb", "Sb", "Y", "Y", "Sb", "Sb", "Sb", "Sb", "Ga", "Ga", "Ga", "Ga", "Ga", "Ga", "Sb", "Sb", "Sb", "Sb", "Sb", "Sb", "Ga", "Ga", "Ga", "Ga", "Ga", "Ga", "Sb", "Sb", "Sb", "Sb", "Sb", "Sb", "Ga", "Ga", "Ga", "Ga", "Ga", "Ga", "Sb", "Sb", "Sb", "Sb", "Sb", "Sb", "Ga", "Ga", "Ga", "Ga", "Ga", "Ga", "Sb", "Sb", "Sb", "Sb", "Sb", "Sb", "Ga", "Ga", "Ga", "Ga", "Ga", "Ga", "Sb", "Sb", "Sb", "Sb", "Sb", "Sb", "Ga", "Ga", "Ga", "Ga", "Ga", "Ga", "Sb", "Sb", "Sb", "Sb", "Sb", "Sb", "Ga", "Ga", "Ga", "Ga", "Ga", "Ga", "Y", "Sb", "Sb", "Sb", "Sb", "Sb", "Ga", "Y", "Y", "Y", "Y", "Y", "Y", "Y", "Sb", "Cu", "Cu", "Cu", "Cu", "Cu", "Cu", "Cu", "Cu", "Cu", "Cu", "Cu", "Cu", "Cu", "Cu", "Cu", "Cu", "Y", "Y", "Y", "Y", "Y", "Y", "Y", "Y", "Cu", "Cu", "Cu", "Cu", "Cu", "Cu", "Cu", "Cu", "Cu", "Cu", "Cu", "Cu", "Cu", "Cu", "Cu", "Cu", "Y", "Y", "Y", "Y", "Y", "Y", "Y", "Y"], "cartesian_positions_angstrom": [[2.146, 0.699, -17.46], [2.272, 9.625, -17.044], [2.214, 3.085, -16.991], [6.522, 3.69, -17.038], [2.025, 7.056, -17.011], [6.507, 6.207, -16.894], [6.645, 10.04, -16.982], [6.499, 12.491, -16.884], [0.092, 8.753, -16.287], [0.011, 2.907, -15.862], [2.244, 11.858, -15.999], [4.374, 3.057, -15.77], [4.455, 10.636, -15.785], [0.077, 0.357, -15.788], [6.508, 1.646, -15.77], [4.33, 0.184, -15.688], [-0.003, 6.276, -15.34], [8.628, 10.988, -15.44], [4.325, 6.289, -15.206], [2.239, 1.487, -15.218], [6.49, 8.454, -14.608], [2.22, 8.531, -14.455], [2.145, 4.336, -14.192], [6.54, 4.26, -14.087], [4.313, 1.856, -13.414], [6.513, 12.427, -13.724], [0.043, 1.876, -13.404], [2.13, 12.336, -13.247], [8.6, 10.045, -12.962], [4.405, 10.095, -13.025], [7.46, 6.874, -12.083], [1.297, 6.762, -12.054], [4.393, 6.931, -11.872], [6.502, 2.209, -11.699], [2.198, 2.204, -11.651], [6.442, 4.579, -10.432], [2.219, 4.557, -10.399], [0.006, 10.815, -10.096], [4.344, 10.802, -10.12], [6.507, 0.063, -10.161], [2.172, 0.067, -10.067], [2.2, 8.546, -9.959], [6.493, 8.564, -9.943], [8.658, 4.422, -8.783], [4.349, 4.368, -8.705], [8.641, 0.19, -8.397], [4.378, 0.183, -8.41], [0.011, 8.452, -8.328], [4.343, 8.481, -8.282], [4.338, 2.31, -6.949], [4.337, 6.344, -6.87], [4.338, 10.869, -6.911], [-0.005, 2.343, -6.972], [0.0, 6.343, -6.887], [0.001, 10.848, -6.918], [6.504, 10.84, -5.366], [6.504, 2.168, -5.366], [6.504, 6.504, -5.366], [2.168, 10.84, -5.366], [2.168, 2.168, -5.366], [2.168, 6.504, -5.366], [6.504, 13.008, -3.833], [6.504, 4.336, -3.833], [6.504, 8.672, -3.833], [2.168, 13.008, -3.833], [2.168, 4.336, -3.833], [2.168, 8.672, -3.833], [0.0, 8.672, -2.3], [0.0, 0.0, -2.3], [0.0, 4.336, -2.3], [4.336, 8.672, -2.3], [4.336, 0.0, -2.3], [4.336, 4.336, -2.3], [0.0, 10.84, -0.766], [0.0, 2.168, -0.766], [0.0, 6.504, -0.766], [4.336, 10.84, -0.766], [4.336, 2.168, -0.766], [4.336, 6.504, -0.766], [2.168, 6.504, 0.766], [2.168, 10.84, 0.766], [2.168, 2.168, 0.766], [6.504, 6.504, 0.766], [6.504, 10.84, 0.766], [6.504, 2.168, 0.766], [2.168, 8.672, 2.3], [2.168, 13.008, 2.3], [2.168, 4.336, 2.3], [6.504, 8.672, 2.3], [6.504, 13.008, 2.3], [6.504, 4.336, 2.3], [4.336, 4.336, 3.833], [4.336, 8.672, 3.833], [4.336, 0.0, 3.833], [0.0, 4.336, 3.833], [0.0, 8.672, 3.833], [0.0, 0.0, 3.833], [4.336, 6.504, 5.366], [4.336, 10.84, 5.366], [4.336, 2.168, 5.366], [0.0, 6.504, 5.366], [0.0, 10.84, 5.366], [0.0, 2.168, 5.366], [6.512, 2.188, 6.962], [6.487, 6.418, 6.898], [6.478, 10.873, 6.872], [2.169, 2.199, 6.913], [2.187, 6.51, 6.869], [2.186, 10.829, 6.873], [6.466, 8.657, 8.319], [2.206, 8.669, 8.401], [6.344, 12.969, 8.463], [6.504, 4.354, 8.566], [2.391, 4.4, 8.509], [2.316, 12.982, 8.503], [8.635, 12.582, 9.688], [8.642, 8.639, 9.767], [0.112, 4.536, 9.94], [4.367, 8.698, 9.931], [4.454, 0.301, 10.478], [4.569, 4.073, 10.522], [2.06, 2.215, 10.679], [8.655, 10.564, 11.51], [8.639, 6.764, 11.556], [4.372, 6.633, 11.606], [4.379, 10.775, 11.601], [8.174, 0.936, 11.887], [8.158, 3.529, 12.085], [5.429, 2.201, 12.801], [6.401, 8.692, 12.777], [2.073, 5.145, 13.008], [2.054, 12.266, 12.999], [2.234, 8.698, 12.978], [6.588, 5.401, 13.564], [6.617, 11.982, 13.546], [2.42, 2.213, 13.882], [4.241, 10.569, 14.315], [4.23, 6.845, 14.326], [8.647, 7.349, 14.308], [8.674, 3.546, 14.504], [8.637, 10.009, 14.304], [8.647, 0.958, 14.514], [4.275, 0.223, 14.589], [4.258, 4.146, 14.597], [2.06, 10.698, 15.446], [2.058, 6.699, 15.505], [6.453, 3.394, 15.593], [6.421, 7.456, 15.517], [6.434, 0.96, 15.631], [6.413, 9.945, 15.498], [2.057, 0.184, 15.757], [2.052, 4.227, 15.81], [3.889, 8.713, 16.583], [8.278, 5.445, 16.802], [3.989, 2.216, 16.795], [8.298, 11.958, 16.701], [0.228, 8.682, 16.817], [4.519, 5.516, 16.995], [0.253, 2.203, 17.196], [4.556, 11.902, 17.028], [2.098, 6.735, 18.094], [6.393, 3.406, 18.096], [2.153, 0.31, 18.188], [6.413, 9.94, 17.983], [6.424, 7.443, 18.009], [2.147, 4.18, 18.269], [6.47, 0.861, 18.135], [2.086, 10.706, 17.992], [4.277, 9.964, 19.337], [8.6, 6.788, 19.346], [4.196, 3.452, 19.491], [8.64, 0.138, 19.438], [8.526, 10.606, 19.123], [4.233, 7.436, 19.337], [8.622, 4.148, 19.437], [4.272, 0.954, 19.369], [1.808, 8.822, 20.255], [6.084, 5.385, 20.106], [1.817, 2.242, 20.694], [6.079, 11.965, 20.381], [6.734, 8.708, 20.586], [2.364, 5.562, 20.902], [6.754, 2.177, 20.74], [2.544, 11.986, 20.658]]}, "structure_relaxed_in_r2scan": {"lattice_angstrom": [[8.672, 0.0, 0.0], [0.0, 13.008, 0.0], [-2.236, -2.643, 38.909]], "species": ["Cu", "Cu", "Cu", "Cu", "Cu", "Cu", "Cu", "Cu", "Cu", "Cu", "Cu", "Cu", "Ga", "Cu", "Cu", "Cu", "Sb", "Ga", "Sb", "Cu", "Y", "Y", "Y", "Y", "Sb", "Y", "Sb", "Y", "Sb", "Sb", "Ga", "Ga", "Y", "Ga", "Ga", "Sb", "Sb", "Y", "Y", "Sb", "Sb", "Sb", "Sb", "Ga", "Ga", "Ga", "Ga", "Ga", "Ga", "Sb", "Sb", "Sb", "Sb", "Sb", "Sb", "Ga", "Ga", "Ga", "Ga", "Ga", "Ga", "Sb", "Sb", "Sb", "Sb", "Sb", "Sb", "Ga", "Ga", "Ga", "Ga", "Ga", "Ga", "Sb", "Sb", "Sb", "Sb", "Sb", "Sb", "Ga", "Ga", "Ga", "Ga", "Ga", "Ga", "Sb", "Sb", "Sb", "Sb", "Sb", "Sb", "Ga", "Ga", "Ga", "Ga", "Ga", "Ga", "Sb", "Sb", "Sb", "Sb", "Sb", "Sb", "Ga", "Ga", "Ga", "Ga", "Ga", "Ga", "Sb", "Sb", "Sb", "Sb", "Sb", "Sb", "Ga", "Ga", "Ga", "Ga", "Ga", "Ga", "Y", "Sb", "Sb", "Sb", "Sb", "Sb", "Ga", "Y", "Y", "Y", "Y", "Y", "Y", "Y", "Sb", "Cu", "Cu", "Cu", "Cu", "Cu", "Cu", "Cu", "Cu", "Cu", "Cu", "Cu", "Cu", "Cu", "Cu", "Cu", "Cu", "Y", "Y", "Y", "Y", "Y", "Y", "Y", "Y", "Cu", "Cu", "Cu", "Cu", "Cu", "Cu", "Cu", "Cu", "Cu", "Cu", "Cu", "Cu", "Cu", "Cu", "Cu", "Cu", "Y", "Y", "Y", "Y", "Y", "Y", "Y", "Y"], "cartesian_positions_angstrom": [[2.141, 0.63, -17.454], [2.29, 9.62, -17.065], [2.203, 3.033, -17.031], [6.524, 3.631, -17.067], [2.023, 7.051, -17.024], [6.499, 6.242, -16.893], [6.637, 10.037, -17.021], [6.496, 12.49, -16.892], [0.113, 8.794, -16.294], [0.008, 2.886, -15.864], [2.244, 11.804, -15.995], [4.372, 2.986, -15.802], [4.471, 10.632, -15.785], [0.078, 0.32, -15.792], [6.516, 1.618, -15.762], [4.328, 0.165, -15.711], [0.008, 6.312, -15.366], [8.6, 10.99, -15.393], [4.321, 6.332, -15.211], [2.24, 1.461, -15.245], [6.505, 8.466, -14.657], [2.2, 8.528, -14.458], [2.149, 4.302, -14.283], [6.532, 4.269, -14.153], [4.333, 1.848, -13.457], [6.506, 12.398, -13.672], [0.014, 1.867, -13.45], [2.121, 12.329, -13.245], [8.587, 9.999, -12.918], [4.412, 10.048, -13.031], [7.507, 6.886, -12.131], [1.35, 6.768, -12.026], [4.438, 6.998, -11.904], [6.495, 2.25, -11.692], [2.19, 2.231, -11.674], [6.422, 4.631, -10.463], [2.21, 4.583, -10.396], [0.006, 10.83, -10.112], [4.34, 10.798, -10.172], [6.519, 0.071, -10.204], [2.162, 0.08, -10.1], [2.21, 8.576, -9.973], [6.487, 8.6, -9.98], [8.642, 4.414, -8.818], [4.346, 4.361, -8.709], [8.643, 0.174, -8.373], [4.374, 0.138, -8.406], [0.005, 8.49, -8.317], [4.354, 8.529, -8.247], [4.338, 2.279, -6.935], [4.338, 6.358, -6.862], [4.339, 10.868, -6.85], [-0.008, 2.348, -6.965], [-0.002, 6.348, -6.895], [-0.002, 10.858, -6.869], [6.504, 10.84, -5.366], [6.504, 2.168, -5.366], [6.504, 6.504, -5.366], [2.168, 10.84, -5.366], [2.168, 2.168, -5.366], [2.168, 6.504, -5.366], [6.504, 13.008, -3.833], [6.504, 4.336, -3.833], [6.504, 8.672, -3.833], [2.168, 13.008, -3.833], [2.168, 4.336, -3.833], [2.168, 8.672, -3.833], [0.0, 8.672, -2.3], [0.0, 0.0, -2.3], [0.0, 4.336, -2.3], [4.336, 8.672, -2.3], [4.336, 0.0, -2.3], [4.336, 4.336, -2.3], [0.0, 10.84, -0.766], [0.0, 2.168, -0.766], [0.0, 6.504, -0.766], [4.336, 10.84, -0.766], [4.336, 2.168, -0.766], [4.336, 6.504, -0.766], [2.168, 6.504, 0.766], [2.168, 10.84, 0.766], [2.168, 2.168, 0.766], [6.504, 6.504, 0.766], [6.504, 10.84, 0.766], [6.504, 2.168, 0.766], [2.168, 8.672, 2.3], [2.168, 13.008, 2.3], [2.168, 4.336, 2.3], [6.504, 8.672, 2.3], [6.504, 13.008, 2.3], [6.504, 4.336, 2.3], [4.336, 4.336, 3.833], [4.336, 8.672, 3.833], [4.336, 0.0, 3.833], [0.0, 4.336, 3.833], [0.0, 8.672, 3.833], [0.0, 0.0, 3.833], [4.336, 6.504, 5.366], [4.336, 10.84, 5.366], [4.336, 2.168, 5.366], [0.0, 6.504, 5.366], [0.0, 10.84, 5.366], [0.0, 2.168, 5.366], [6.507, 2.204, 6.952], [6.488, 6.433, 6.898], [6.478, 10.863, 6.88], [2.162, 2.203, 6.922], [2.18, 6.524, 6.874], [2.182, 10.822, 6.88], [6.47, 8.66, 8.335], [2.203, 8.673, 8.414], [6.334, 12.984, 8.437], [6.492, 4.365, 8.542], [2.402, 4.398, 8.475], [2.306, 12.989, 8.47], [8.621, 12.568, 9.693], [8.648, 8.636, 9.807], [0.105, 4.558, 9.914], [4.364, 8.698, 9.956], [4.453, 0.294, 10.44], [4.595, 4.089, 10.526], [2.048, 2.231, 10.675], [8.674, 10.577, 11.537], [8.624, 6.733, 11.56], [4.353, 6.619, 11.613], [4.387, 10.796, 11.597], [8.187, 0.943, 11.898], [8.179, 3.541, 12.067], [5.441, 2.22, 12.791], [6.406, 8.692, 12.796], [2.052, 5.136, 13.057], [2.075, 12.278, 13.034], [2.261, 8.701, 13.087], [6.579, 5.38, 13.584], [6.626, 12.001, 13.597], [2.43, 2.216, 13.896], [4.251, 10.606, 14.331], [4.234, 6.806, 14.349], [8.648, 7.357, 14.327], [8.67, 3.543, 14.501], [8.637, 10.003, 14.325], [8.666, 0.946, 14.524], [4.284, 0.274, 14.573], [4.245, 4.128, 14.584], [2.086, 10.694, 15.459], [2.076, 6.7, 15.522], [6.455, 3.405, 15.624], [6.423, 7.452, 15.527], [6.456, 0.982, 15.64], [6.421, 9.949, 15.52], [2.064, 0.227, 15.765], [2.042, 4.192, 15.84], [3.931, 8.704, 16.594], [8.282, 5.427, 16.842], [4.021, 2.219, 16.839], [8.336, 11.946, 16.735], [0.275, 8.671, 16.829], [4.548, 5.514, 16.998], [0.256, 2.198, 17.184], [4.571, 11.892, 17.012], [2.109, 6.742, 18.102], [6.401, 3.4, 18.109], [2.143, 0.302, 18.184], [6.444, 9.951, 18.004], [6.442, 7.46, 18.022], [2.148, 4.177, 18.29], [6.473, 0.855, 18.127], [2.109, 10.68, 17.992], [4.304, 9.949, 19.346], [8.605, 6.81, 19.342], [4.201, 3.46, 19.519], [8.634, 0.166, 19.435], [8.559, 10.613, 19.145], [4.247, 7.438, 19.332], [8.628, 4.117, 19.461], [4.272, 0.938, 19.368], [1.819, 8.837, 20.273], [6.099, 5.371, 20.128], [1.841, 2.226, 20.72], [6.076, 11.975, 20.401], [6.734, 8.714, 20.62], [2.327, 5.578, 20.905], [6.73, 2.159, 20.754], [2.524, 11.989, 20.622]]}}, {"contact_face": "(001)", "contact_strains_percent": [1.6, -5.2], "area_angstrom2": 112.8, "formula": "Cu48Ga42Sb49Y31", "electron_barrier_eV": 0.22, "hole_barrier_eV": 0.32, "interface_energy_J_per_m2": -0.62, "rough_electron_barriers_at_the_semiconductors_upper_and_lower_faces_from_the_field_in_its_middle_eV": [-0.06, 0.49], "depth_of_the_deepest_atom_whose_bonding_differs_from_the_bulks_angstrom": 4.6, "k_mesh": [4, 2, 1], "largest_force_eV_per_angstrom": 0.118, "relaxation_settled": true, "thickest_mixed_layer_angstrom": 5.9, "contact_atoms": 79, "contact_atoms_over_3.6_angstrom_from_the_semiconductors": 33, "structure_from_the_learned_potential": {"lattice_angstrom": [[8.672, 0.0, 0.0], [0.0, 13.008, 0.0], [0.049, 1.386, 35.645]], "species": ["Cu", "Cu", "Cu", "Cu", "Cu", "Cu", "Cu", "Cu", "Cu", "Cu", "Cu", "Cu", "Cu", "Cu", "Cu", "Cu", "Sb", "Y", "Y", "Y", "Sb", "Y", "Y", "Y", "Sb", "Sb", "Sb", "Sb", "Ga", "Ga", "Sb", "Ga", "Ga", "Ga", "Ga", "Y", "Y", "Sb", "Sb", "Sb", "Sb", "Sb", "Sb", "Ga", "Ga", "Ga", "Ga", "Ga", "Ga", "Sb", "Sb", "Sb", "Sb", "Sb", "Sb", "Ga", "Ga", "Ga", "Ga", "Ga", "Ga", "Sb", "Sb", "Sb", "Sb", "Sb", "Sb", "Ga", "Ga", "Ga", "Ga", "Ga", "Ga", "Sb", "Sb", "Sb", "Sb", "Sb", "Sb", "Ga", "Ga", "Ga", "Ga", "Ga", "Ga", "Sb", "Sb", "Sb", "Sb", "Sb", "Sb", "Ga", "Ga", "Ga", "Ga", "Ga", "Ga", "Sb", "Sb", "Sb", "Sb", "Sb", "Sb", "Y", "Ga", "Ga", "Ga", "Ga", "Ga", "Sb", "Sb", "Sb", "Y", "Y", "Sb", "Y", "Y", "Sb", "Y", "Y", "Sb", "Cu", "Ga", "Cu", "Cu", "Cu", "Cu", "Cu", "Cu", "Cu", "Cu", "Cu", "Cu", "Cu", "Cu", "Cu", "Cu", "Cu", "Y", "Y", "Y", "Y", "Y", "Y", "Y", "Y", "Cu", "Cu", "Cu", "Cu", "Cu", "Cu", "Cu", "Cu", "Cu", "Cu", "Cu", "Cu", "Cu", "Cu", "Cu", "Cu", "Y", "Y", "Y", "Y", "Y", "Y", "Y", "Y"], "cartesian_positions_angstrom": [[4.257, 0.577, -14.565], [8.627, 0.652, -14.443], [4.285, 4.634, -14.46], [8.642, 4.617, -14.406], [8.663, 7.177, -14.338], [4.316, 7.126, -14.293], [-0.035, 11.032, -14.243], [4.308, 11.07, -14.244], [6.394, 0.516, -13.346], [6.414, 4.495, -13.294], [2.141, 0.718, -13.303], [2.178, 4.448, -13.276], [6.521, 6.909, -13.145], [2.134, 6.89, -13.099], [2.129, 11.249, -13.075], [4.158, 2.542, -13.129], [6.478, 11.027, -12.618], [0.038, 8.837, -11.928], [4.216, 8.869, -11.904], [8.609, 0.151, -11.502], [6.406, 2.444, -11.529], [4.193, 13.053, -11.469], [8.584, 4.83, -11.497], [4.337, 4.892, -11.389], [2.086, 2.564, -11.278], [6.413, 7.064, -10.569], [2.038, 10.811, -10.542], [2.105, 6.828, -10.438], [4.894, 10.563, -9.523], [8.324, 8.222, -8.989], [1.994, 0.26, -9.008], [7.76, 4.319, -8.626], [5.454, 0.098, -8.697], [5.178, 4.363, -8.548], [8.049, 13.01, -8.275], [2.166, 4.364, -8.32], [2.346, 8.848, -8.049], [4.413, 2.128, -7.057], [4.31, 6.593, -6.992], [4.384, 11.062, -6.888], [-0.017, 2.246, -6.919], [-0.01, 6.438, -6.948], [-0.043, 10.751, -6.954], [6.504, 10.84, -5.366], [6.504, 2.168, -5.366], [6.504, 6.504, -5.366], [2.168, 10.84, -5.366], [2.168, 2.168, -5.366], [2.168, 6.504, -5.366], [6.504, 13.008, -3.833], [6.504, 4.336, -3.833], [6.504, 8.672, -3.833], [2.168, 13.008, -3.833], [2.168, 4.336, -3.833], [2.168, 8.672, -3.833], [0.0, 8.672, -2.3], [0.0, 0.0, -2.3], [0.0, 4.336, -2.3], [4.336, 8.672, -2.3], [4.336, 0.0, -2.3], [4.336, 4.336, -2.3], [0.0, 10.84, -0.766], [0.0, 2.168, -0.766], [0.0, 6.504, -0.766], [4.336, 10.84, -0.766], [4.336, 2.168, -0.766], [4.336, 6.504, -0.766], [2.168, 6.504, 0.766], [2.168, 10.84, 0.766], [2.168, 2.168, 0.766], [6.504, 6.504, 0.766], [6.504, 10.84, 0.766], [6.504, 2.168, 0.766], [2.168, 8.672, 2.3], [2.168, 13.008, 2.3], [2.168, 4.336, 2.3], [6.504, 8.672, 2.3], [6.504, 13.008, 2.3], [6.504, 4.336, 2.3], [4.336, 4.336, 3.833], [4.336, 8.672, 3.833], [4.336, 0.0, 3.833], [0.0, 4.336, 3.833], [0.0, 8.672, 3.833], [0.0, 0.0, 3.833], [4.336, 6.504, 5.366], [4.336, 10.84, 5.366], [4.336, 2.168, 5.366], [0.0, 6.504, 5.366], [0.0, 10.84, 5.366], [0.0, 2.168, 5.366], [6.502, 2.17, 6.865], [6.516, 6.553, 6.876], [6.441, 10.848, 6.953], [2.169, 2.175, 6.866], [2.156, 6.547, 6.873], [2.232, 10.863, 6.951], [6.583, 4.348, 8.322], [2.1, 4.349, 8.329], [2.011, 8.645, 8.542], [6.673, 8.639, 8.56], [2.066, 0.086, 8.57], [6.599, 0.08, 8.567], [8.67, 10.922, 9.187], [4.345, 4.276, 9.657], [4.343, 8.686, 9.784], [4.334, 12.939, 9.894], [8.674, 3.894, 9.904], [-0.01, 1.54, 10.639], [4.315, 6.287, 11.388], [8.656, 6.139, 11.407], [4.342, 2.291, 11.437], [2.086, 8.328, 11.858], [6.555, 8.307, 11.954], [4.331, 10.709, 11.834], [6.507, 0.102, 12.16], [2.16, 13.133, 12.151], [8.662, 10.703, 12.191], [2.167, 4.311, 12.783], [6.466, 4.346, 12.816], [8.655, 2.098, 13.527], [6.413, 10.565, 13.851], [2.22, 8.436, 15.027], [4.337, 8.913, 13.856], [0.008, 8.658, 13.936], [4.335, 1.783, 13.964], [8.644, 6.212, 13.985], [4.36, 6.402, 13.99], [4.331, 12.317, 14.01], [8.676, 12.535, 14.108], [6.464, 8.376, 15.018], [2.17, 2.08, 15.085], [6.484, 2.105, 15.096], [2.201, 12.521, 15.268], [6.492, 5.91, 15.196], [2.256, 10.598, 13.782], [6.467, 12.554, 15.267], [2.175, 5.95, 15.154], [8.637, 10.519, 16.004], [8.678, 4.042, 15.982], [4.39, 10.511, 16.153], [4.307, 4.018, 15.897], [4.368, 7.222, 16.777], [4.312, 0.807, 16.728], [8.659, 7.252, 16.715], [8.691, 0.769, 16.748], [6.526, 9.192, 17.589], [6.502, 2.72, 17.533], [2.184, 9.211, 17.566], [2.153, 2.715, 17.542], [6.496, 5.222, 17.619], [6.529, 11.737, 17.671], [2.167, 5.26, 17.596], [2.17, 11.738, 17.669], [4.331, 5.269, 18.822], [4.352, 11.797, 18.938], [8.661, 5.285, 18.828], [8.684, 11.773, 18.931], [4.348, 9.245, 18.886], [4.332, 2.778, 18.751], [8.701, 9.268, 18.847], [8.655, 2.751, 18.793], [6.544, 7.271, 19.716], [6.541, 0.702, 19.674], [2.159, 7.302, 19.718], [2.133, 0.678, 19.766], [2.126, 4.01, 20.311], [2.209, 10.488, 20.553], [6.497, 3.961, 20.418], [6.511, 10.473, 20.527]]}, "structure_relaxed_in_r2scan": {"lattice_angstrom": [[8.672, 0.0, 0.0], [0.0, 13.008, 0.0], [0.025, 1.378, 35.647]], "species": ["Cu", "Cu", "Cu", "Cu", "Cu", "Cu", "Cu", "Cu", "Cu", "Cu", "Cu", "Cu", "Cu", "Cu", "Cu", "Cu", "Sb", "Y", "Y", "Y", "Sb", "Y", "Y", "Y", "Sb", "Sb", "Sb", "Sb", "Ga", "Ga", "Sb", "Ga", "Ga", "Ga", "Ga", "Y", "Y", "Sb", "Sb", "Sb", "Sb", "Sb", "Sb", "Ga", "Ga", "Ga", "Ga", "Ga", "Ga", "Sb", "Sb", "Sb", "Sb", "Sb", "Sb", "Ga", "Ga", "Ga", "Ga", "Ga", "Ga", "Sb", "Sb", "Sb", "Sb", "Sb", "Sb", "Ga", "Ga", "Ga", "Ga", "Ga", "Ga", "Sb", "Sb", "Sb", "Sb", "Sb", "Sb", "Ga", "Ga", "Ga", "Ga", "Ga", "Ga", "Sb", "Sb", "Sb", "Sb", "Sb", "Sb", "Ga", "Ga", "Ga", "Ga", "Ga", "Ga", "Sb", "Sb", "Sb", "Sb", "Sb", "Sb", "Y", "Ga", "Ga", "Ga", "Ga", "Ga", "Sb", "Sb", "Sb", "Y", "Y", "Sb", "Y", "Y", "Sb", "Y", "Y", "Sb", "Cu", "Ga", "Cu", "Cu", "Cu", "Cu", "Cu", "Cu", "Cu", "Cu", "Cu", "Cu", "Cu", "Cu", "Cu", "Cu", "Cu", "Y", "Y", "Y", "Y", "Y", "Y", "Y", "Y", "Cu", "Cu", "Cu", "Cu", "Cu", "Cu", "Cu", "Cu", "Cu", "Cu", "Cu", "Cu", "Cu", "Cu", "Cu", "Cu", "Y", "Y", "Y", "Y", "Y", "Y", "Y", "Y"], "cartesian_positions_angstrom": [[4.311, 0.592, -14.575], [8.667, 0.622, -14.45], [4.294, 4.608, -14.446], [8.646, 4.633, -14.392], [8.653, 7.167, -14.366], [4.323, 7.081, -14.31], [-0.004, 11.036, -14.266], [4.322, 11.096, -14.256], [6.455, 0.494, -13.351], [6.432, 4.494, -13.302], [2.196, 0.691, -13.332], [2.178, 4.446, -13.27], [6.521, 6.9, -13.158], [2.129, 6.874, -13.139], [2.147, 11.22, -13.088], [4.169, 2.516, -13.112], [6.51, 11.014, -12.673], [0.05, 8.805, -11.986], [4.217, 8.845, -11.971], [8.685, 0.111, -11.509], [6.448, 2.432, -11.605], [4.269, 12.982, -11.519], [8.586, 4.82, -11.5], [4.355, 4.887, -11.423], [2.12, 2.506, -11.319], [6.416, 7.042, -10.577], [2.072, 10.761, -10.564], [2.114, 6.811, -10.488], [4.913, 10.488, -9.538], [8.295, 8.282, -9.014], [2.247, 0.215, -9.047], [7.774, 4.284, -8.613], [5.183, 0.095, -8.568], [5.193, 4.392, -8.563], [8.11, 13.025, -8.488], [2.168, 4.39, -8.381], [2.31, 8.784, -8.063], [4.397, 2.227, -6.965], [4.311, 6.595, -6.979], [4.368, 10.958, -6.881], [-0.042, 2.209, -6.931], [-0.02, 6.435, -6.969], [-0.031, 10.786, -6.96], [6.504, 10.84, -5.366], [6.504, 2.168, -5.366], [6.504, 6.504, -5.366], [2.168, 10.84, -5.366], [2.168, 2.168, -5.366], [2.168, 6.504, -5.366], [6.504, 13.008, -3.833], [6.504, 4.336, -3.833], [6.504, 8.672, -3.833], [2.168, 13.008, -3.833], [2.168, 4.336, -3.833], [2.168, 8.672, -3.833], [0.0, 8.672, -2.3], [0.0, 0.0, -2.3], [0.0, 4.336, -2.3], [4.336, 8.672, -2.3], [4.336, 0.0, -2.3], [4.336, 4.336, -2.3], [0.0, 10.84, -0.766], [0.0, 2.168, -0.766], [0.0, 6.504, -0.766], [4.336, 10.84, -0.766], [4.336, 2.168, -0.766], [4.336, 6.504, -0.766], [2.168, 6.504, 0.766], [2.168, 10.84, 0.766], [2.168, 2.168, 0.766], [6.504, 6.504, 0.766], [6.504, 10.84, 0.766], [6.504, 2.168, 0.766], [2.168, 8.672, 2.3], [2.168, 13.008, 2.3], [2.168, 4.336, 2.3], [6.504, 8.672, 2.3], [6.504, 13.008, 2.3], [6.504, 4.336, 2.3], [4.336, 4.336, 3.833], [4.336, 8.672, 3.833], [4.336, 0.0, 3.833], [0.0, 4.336, 3.833], [0.0, 8.672, 3.833], [0.0, 0.0, 3.833], [4.336, 6.504, 5.366], [4.336, 10.84, 5.366], [4.336, 2.168, 5.366], [0.0, 6.504, 5.366], [0.0, 10.84, 5.366], [0.0, 2.168, 5.366], [6.503, 2.161, 6.872], [6.513, 6.553, 6.881], [6.44, 10.847, 6.941], [2.169, 2.163, 6.866], [2.16, 6.551, 6.883], [2.231, 10.861, 6.936], [6.589, 4.348, 8.324], [2.09, 4.344, 8.323], [2.02, 8.652, 8.545], [6.68, 8.64, 8.554], [2.057, 0.082, 8.554], [6.604, 0.076, 8.56], [8.67, 10.913, 9.187], [4.34, 4.284, 9.659], [4.359, 8.704, 9.79], [4.329, 12.959, 9.898], [8.676, 3.951, 9.936], [-0.003, 1.601, 10.685], [4.319, 6.285, 11.408], [8.672, 6.163, 11.425], [4.34, 2.334, 11.448], [2.092, 8.335, 11.883], [6.563, 8.287, 12.009], [4.34, 10.699, 11.91], [6.492, 0.125, 12.15], [2.174, 13.136, 12.125], [8.659, 10.718, 12.193], [2.177, 4.299, 12.868], [6.481, 4.334, 12.907], [8.668, 2.077, 13.564], [6.389, 10.577, 13.842], [2.204, 8.44, 15.04], [4.341, 8.851, 13.9], [0.011, 8.673, 13.918], [4.341, 1.82, 13.945], [8.653, 6.237, 14.01], [4.358, 6.369, 14.004], [4.328, 12.36, 14.046], [8.683, 12.532, 14.082], [6.487, 8.416, 15.05], [2.189, 2.062, 15.095], [6.475, 2.108, 15.104], [2.192, 12.516, 15.262], [6.502, 5.962, 15.224], [2.296, 10.603, 13.799], [6.476, 12.554, 15.239], [2.174, 5.966, 15.192], [8.633, 10.518, 15.982], [8.696, 4.044, 16.044], [4.387, 10.488, 16.16], [4.305, 4.008, 15.929], [4.356, 7.224, 16.777], [4.318, 0.782, 16.707], [8.666, 7.263, 16.736], [8.691, 0.753, 16.748], [6.522, 9.191, 17.605], [6.517, 2.714, 17.548], [2.167, 9.218, 17.577], [2.155, 2.69, 17.562], [6.498, 5.214, 17.619], [6.528, 11.748, 17.651], [2.168, 5.257, 17.615], [2.158, 11.743, 17.666], [4.341, 5.255, 18.816], [4.359, 11.796, 18.919], [8.658, 5.272, 18.835], [8.672, 11.762, 18.906], [4.337, 9.218, 18.876], [4.342, 2.756, 18.745], [8.686, 9.267, 18.838], [8.662, 2.732, 18.797], [6.516, 7.264, 19.712], [6.546, 0.684, 19.668], [2.143, 7.287, 19.716], [2.15, 0.683, 19.773], [2.144, 4.015, 20.314], [2.208, 10.473, 20.509], [6.512, 3.947, 20.425], [6.49, 10.45, 20.484]]}}], "notes_on_the_results": {"notes": ["in cells 1 and 2 the two interfaces together are rich in the semiconductor's anions, as the search could choose among a face's endings and add atoms; a real contact with fewer to draw on could have another barrier", "at electron barriers under 0.20 eV the Fermi level is inside r²SCAN's own conduction band, whose electrons may hold the barrier up", "in all of its cells the two crystals have mixed, so the interface isn't abrupt: the barrier there is that of the mixed layer found, and not of the contact's own crystal and face, and the interface energy includes the heat of that reaction, as far as this thin cell and short search let it go", "the search could add or remove atoms at the chemical potentials given, as if from a reservoir, and the interface energy includes what that gained; had the two crystals been their only source, with pure elements left over, the same cells would give −0.36 J/m², or less if those elements reacted in turn", "the calculated gap is 0.2 to 0.4 eV narrower than the measured one"]}, "run_times": ["structure search with the learned potential PET-MAD, 2 runs (170 to 184 atoms): 883 to 1,017 s each on 16 vCPUs (AMD EPYC).", "r²SCAN relaxation in our DFT code, 2 runs (170 to 184 atoms): 125 to 273 s each on 60 vCPUs (AMD EPYC, Intel Xeon).", "r²SCAN single point in our DFT code (184 atoms): 499 s on 60 vCPUs (AMD EPYC).", "r²SCAN single point in our DFT code (170 atoms): 161 s on 60 vCPUs (AMD EPYC)."]}